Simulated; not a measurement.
{"formula": "Ti3MoPd2", "space_group": "Cmmm", "property": "orbital make-up of the electronic states", "method": {"name": "r²SCAN, with Löwdin's projections of the states", "program": "our DFT code", "known_error": "In our tests on 61 crystals, our DFT code and VASP agreed within 0.05 eV on a centre and 1 point on a share nine times in ten, but another choice of orbitals often changes a share by 10 to 60% of itself, and typically moves a centre by 0.1 eV, or by 0.3 for an early metal's d and 0.7 for a metal's p."}, "notes": ["Our DFT code projects the states on free atoms' orbitals, made orthogonal by Löwdin's method, and our own script averages over energy, so counts and shares are approximate.", "A shell's centre is the mean energy of the middle 80% of its filled states, over all its element's atoms, and its marks are the means around their 10% and 90% points. Its count includes its share of the bonds, so a formally empty shell has one too.", "Energies are from the Fermi level, and states are counted down to −12 eV, or −17 for Ti 3d and Mo 4d. A shell may have gaps between its marks, so its centre is a mean and needn't be a level. Weight in a distant band can pull a mark far out, and the centre too.", "Densities of states are of both spins, and are converged to about 5%, except beside narrow peaks and in dips. Those at the Fermi level are averaged over about 0.1 eV, so beside a steep edge they take in its tail.", "The rest of the states lies in shells that aren't named, such as most elements' outer s, or in no orbital, as between the atoms. Most metals' empty p shells aren't projected on, so their neighbours' counts and shares take in part of that weight."], "structure": {"cell": {"a": 4.466, "b": 13.38, "c": 6.242}, "sites": [["Ti", "4k", 0, 0, 0.2461], ["Ti", "8n", 0, 0.3299, 0.2425], ["Mo", "4i", 0, 0.1638, 0], ["Pd", "2b", 0.5, 0, 0], ["Pd", "2c", 0.5, 0, 0.5], ["Pd", "4j", 0, 0.1648, 0.5]], "relaxed_in": "r²SCAN", "starting_structure": "a calculated one from the Alexandria database"}, "values": {"filled_shells": {"Ti 3d": {"electrons_per_atom": 2.8, "centre_eV": -2.13, "lower_mark_eV": -4.7, "upper_mark_eV": -0.4}, "Mo 4d": {"electrons_per_atom": 5.6, "centre_eV": -2.0, "lower_mark_eV": -4.1, "upper_mark_eV": -0.9}, "Pd 4d": {"electrons_per_atom": 9.2, "centre_eV": -4.16, "lower_mark_eV": -5.1, "upper_mark_eV": -2.5}}, "states_at_the_fermi_level_per_eV_per_atom": 0.89, "mean_states_per_eV_per_atom_in_ranges_from_the_fermi_level": {"−1.5 to 0 eV": 0.82, "−0.3 to 0 eV": 0.66, "0 to 0.3 eV": 1.2, "0 to 1.5 eV": 1.26}, "shares_at_the_fermi_level_percent": {"Ti 3d": 67, "Pd 4d": 13, "Mo 4d": 5, "the rest": 15}, "states_at_the_fermi_level_per_eV_per_atom_of_its_element": {"Ti 3d": 1.19, "Mo 4d": 0.29, "Pd 4d": 0.35}}, "ground_state": {"method": "r²SCAN", "program": "our DFT code", "energy_above_hull_meV_per_atom": 9, "magnetic_order": "none"}, "notes_on_the_results": {"notes": ["Within 1.5 eV of the Fermi level the density of states, per eV and atom and averaged over about 0.1 eV, is highest (1.39) at +0.65 eV. Within 1.5 eV of the Fermi level it is lowest (0.44) at −0.50 eV."]}, "run_times": {"this_property": ["Our DFT code, r²SCAN single point with density of states (12 atoms, 486 k-points, 2,816-point k-mesh for the density of states): 53 s on 16 vCPUs (AMD EPYC)."]}}